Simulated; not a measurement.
{"formula": "BeCN2", "space_group": "Cm", "property": "band gap", "method": {"name": "HSE06, without phonons or spin–orbit coupling, but for the values that name the coupling", "program": "dft", "known_error": "In our tests on 150 semiconductors to which it gave 1 to 4 eV, HSE06 missed the measured gap by 0.3 eV on average, and was up to about 1 eV too narrow in ionic ones."}, "notes": ["Coordinates of k are in the reciprocal axes of the conventional cell."], "caution": "The crystal's structure or ground state is in some doubt; see the notes after the results.", "values": {"band_gap_eV": 3.76, "gap_type": "indirect", "valence_top_at": "Γ", "conduction_bottom_at": "zone-boundary point k = (0.5, 0.5, −0.5)", "least_direct_gap_eV": 4.05, "least_direct_gap_at": "zone-boundary point k = (1, 0, 0)", "band_gap_with_spin_orbit_eV": 3.76}, "structure": {"cell": {"a": 6.622, "b": 2.461, "c": 4.56, "beta": 107.24}, "sites": [["Be", "2a", 0, 0, 0], ["C", "2a", 0.4977, 0, 0.4811], ["N", "2a", 0.0003, 0, 0.6427], ["N", "2a", 0.494, 0, 0.1969]], "relaxed_in": "r²SCAN+rVV10", "starting_structure": "a calculated one from the Alexandria database"}, "ground_state": {"method": "r²SCAN+rVV10", "program": "dft", "energy_above_hull_meV_per_atom": 117, "band_gap_eV": 2.63, "magnetic_order": "none"}, "notes_on_the_results": {"notes": ["Spin–orbit coupling doesn't change the gap in r²SCAN on this structure, and so is taken not to change HSE06's.", "The remaining notes are on the crystal's structure and ground state.", "The crystal lies 117 meV per atom above another structure of this formula, one from our own calculations in space group Cmc2_1."]}, "run_times": {"this_property": ["HSE06 single point (4 atoms, 288 k-points): 6 s on 16 vCPUs (AMD EPYC).", "r²SCAN single point, 2 runs (4 atoms): 5 s (240 k-points) and 9 s (1,152 k-points) on 4 vCPUs (AMD EPYC).", "r²SCAN single point with band energies, 2 runs (4 atoms, 240 k-points): 6 s (bands at 17 k-points) and 9 s (bands at 432 k-points) on 4 vCPUs (AMD EPYC).", "r²SCAN+SOC single point with band energies (4 atoms, 240 k-points, with a search for the band edges over many further k-points): 10 s on 4 vCPUs (AMD EPYC).", "Together these used 4.2 vCPU-minutes.", "Of these, the runs added for a study of the band edges with spin–orbit coupling (methods run: r²SCAN, r²SCAN+SOC) used 2.6 vCPU-minutes.", "A calculation may also rest on runs that weren't added for it."]}}